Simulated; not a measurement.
{"formula": "Ca3NiMnO6", "space_group": "R-3c", "property": "lattice thermal conductivity", "of": {"temperature_K": 300}, "method": {"name": "the phonons' Boltzmann equation with three-phonon, four-phonon and isotope scattering but none by spins, and wave-like tunnelling between branches, on forces from r²SCAN+U", "program": "The DFT code, phono3py 4.13 and FourPhonon 1.3, with our own scripts for the force constants", "known_error": "In our test of r²SCAN near 300 K on 44 crystals that are bonded in three dimensions, it lay typically 13% above single crystals' measured values and 50% above polycrystals', and one in ten was off by a factor of 2. None of those was a metal or a magnet, or held hydrogen."}, "notes": ["The crystal is taken as perfectly ordered, and any mixing of its elements on one kind of site, as in a solid solution, would usually lower the conductivity, and greatly if their masses differ widely.", "The conductivity is a mean over directions, for the perfect lattice as it is at 0 K, whether or not that survives to this temperature.", "The force constants were fitted to the forces in 64 randomly displaced supercells, with Born charges found by perturbation theory with PBEsol+U, on the crystal as relaxed in that, with a U of 3.9 eV on Mn and 6.2 eV on Ni.", "The forces are those of the ferrimagnetic state that was calculated, at 0 K. Heat that the spins carry is left out, and so is their scattering of phonons. That scattering would lower the lattice's part, above all where the spins are disordered. In our test at 300 K, MnF₂, MnO and MnTe, and NiO and Fe₂O₃ with a U, came out at 0.7 to 1.4 times their measured conductivities, but Cr₂O₃ at 3.4 times.", "The strongest bonds set the cubic forces' share, which says little of a loosely held atom.", "The carriers' medians are weighted by the heat that each mode carries, and that of the free path needn't be the product of the other two. These medians follow whichever modes still carry the heat, so more scattering can raise them.", "Branches are counted from the lowest at each wavevector.", "The phonons' mesh has 375 wavevectors, and a listed mode's share of the heat is that of all its equivalent wavevectors together. The modes nearest Γ also stand for the longer waves that the mesh misses, so their shares, and those of the lowest frequencies, depend on the mesh.", "Tunnelling between branches is in the conductivity, and is left out of the shares of the heat and of the medians.", "The grains' walls are taken to scatter every phonon. The values by axis within one grain have the bulk crystal's tunnelling.", "The heat capacity and the diffusivity too are the vibrations' alone.", "Wavevectors q are in the reciprocal axes of the conventional cell.", "The remaining notes are on the crystal's structure and ground state.", "In our tests on oxides, the gap in r²SCAN with a U missed measured ones by 0.5 eV on average, and was about as often too wide as too narrow.", "r²SCAN+U can choose the wrong magnetic order, or give one to a crystal that really has none."], "caution": "The crystal's structure or ground state is in some doubt; see the notes after the results.", "values": {"conductivity_W_per_m_K": 4.8, "conductivity_by_axis_W_per_m_K": {"a": 4.0, "b": 4.0, "c": 6.3}, "isotopically_pure_conductivity_W_per_m_K": 4.8, "conductivity_in_100_nm_grains_W_per_m_K": 3.7, "conductivity_by_axis_within_one_100_nm_grain_W_per_m_K": {"a": 3.1, "b": 3.1, "c": 4.9}, "frequency_below_which_heat_is_carried_in_100_nm_grains_cm-1": {"50%": 99, "90%": 271}, "percent_of_heat_by_the_lowest_three_branches_in_100_nm_grains": 67, "lattice_thermal_diffusivity_mm2_per_s": 1.7, "isochoric_heat_capacity_MJ_per_m3_K": 2.87, "heat_carriers": {"median_free_path_nm": 21, "median_speed_km_per_s": 3.9, "median_lifetime_ps": 4.8, "percent_of_heat_capacity_that_carries_half_the_heat": 0.72}, "frequency_below_which_heat_is_carried_cm-1": {"50%": 79, "90%": 237}, "percent_of_heat_by_frequency_cm-1": {"0 to 50": 20, "50 to 100": 40, "100 to 150": 18, "150 to 200": 7, "200 to 250": 6, "250 to 300": 2, "300 to 350": 2, "over 350": 5}, "percent_of_heat_by_branch": {"1": 21, "2": 27, "3": 26, "4": 2, "5": 1, "6": 1, "7 to 66": 21}, "modes_that_carry_the_most_heat": [{"branch": 3, "at": "q = (1/5, 0, 0)", "equivalent_wavevectors": 6, "frequency_cm-1": 60, "speed_km_per_s": 6.8, "lifetime_ps": 11, "percent_of_heat": 6.6}, {"branch": 3, "at": "q = (0, 0, 1/5)", "equivalent_wavevectors": 2, "frequency_cm-1": 53, "speed_km_per_s": 8.3, "lifetime_ps": 23, "percent_of_heat": 4.9}, {"branch": 2, "at": "q = (1/5, 0, 0)", "equivalent_wavevectors": 6, "frequency_cm-1": 34, "speed_km_per_s": 4.0, "lifetime_ps": 20, "percent_of_heat": 4.1}, {"branch": 2, "at": "q = (1/5, 0, 1/5)", "equivalent_wavevectors": 6, "frequency_cm-1": 49, "speed_km_per_s": 4.7, "lifetime_ps": 17, "percent_of_heat": 3.7}, {"branch": 2, "at": "q = (0, 1/5, 1/5)", "equivalent_wavevectors": 6, "frequency_cm-1": 50, "speed_km_per_s": 4.5, "lifetime_ps": 17, "percent_of_heat": 3.4}, {"branch": 3, "at": "q = (0, 1/5, 1/5)", "equivalent_wavevectors": 6, "frequency_cm-1": 74, "speed_km_per_s": 6.8, "lifetime_ps": 6.3, "percent_of_heat": 2.9}, {"branch": 3, "at": "q = (1/5, 0, 1/5)", "equivalent_wavevectors": 6, "frequency_cm-1": 77, "speed_km_per_s": 6.9, "lifetime_ps": 6.0, "percent_of_heat": 2.8}, {"branch": 1, "at": "q = (1/5, 0, 0)", "equivalent_wavevectors": 6, "frequency_cm-1": 34, "speed_km_per_s": 4.0, "lifetime_ps": 14, "percent_of_heat": 2.6}], "heat_capacity_weighted_anharmonic_linewidth_percent_of_frequency": 2.5, "cubic_forces_at_classical_thermal_displacements_percent_of_harmonic": 14, "four_phonon_percent_of_heat_carrying_phonons_scattering": 6, "tunnelling_percent_of_conductivity": 13}, "structure": {"cell": {"a": 9.104, "c": 10.544}, "sites": [["Ca", "18e", 0.362, 0, 0.25], ["Ni", "6a", 0, 0, 0.25], ["Mn", "6b", 0, 0, 0], ["O", "36f", 0.0302, 0.1799, 0.3916]], "relaxed_in": "r²SCAN+U (U = 2.4 eV on Ni and 1.7 eV on Mn)", "starting_structure": "a calculated one from the Materials Project"}, "ground_state": {"method": "r²SCAN+U", "program": "dft", "energy_above_hull_meV_per_atom": 2, "magnetic_order": "ferrimagnetic", "kind_of_order_is_decided_in_this_method": false}, "notes_on_the_results": {"notes": ["The conductivity would be 5% higher without four-phonon scattering, and unchanged in the relaxation-time approximation.", "Our own correction for the longest sound waves, which phono3py's mesh samples poorly, gives 13% of the conductivity.", "Tunnelling isn't calculated again for the mean values without four-phonon scattering, with one isotope of each element and in grains, but is held at 0.64 W/(m K).", "By the fitted force constants, the lowest optical mode at Γ is 133 cm⁻¹, moving the atoms mostly perpendicular to c, with 77% of its kinetic energy on Ni, 13% on Ca and 11% on O; and the lowest mode of the waves that double the cell, at q = (1/2, 0, 1/2), is 95 cm⁻¹, moving the atoms mostly perpendicular to c, with 33% of its kinetic energy on Ni, 31% on Ca and 26% on O.", "A separate calculation of its harmonic spectrum, by frozen waves, found no imaginary mode at its own wavevectors.", "The remaining notes are on the crystal's structure and ground state.", "The magnetic order is undecided, since the lowest states are too close to rank with confidence.", "The gap depends on the order: in r²SCAN+U and on the same k-points, another state, with opposed spins and no net moment, has a gap that is 0.09 eV wider."]}, "run_times": {"this_property": ["Drawing of randomly displaced supercells: 3 s on 4 vCPUs (Intel Xeon).", "r²SCAN+U single point, 68 runs (spin-polarised): from 15 s (66 atoms, 4 k-points) to 1.7 min (110 atoms, 2×2×2 k-mesh) on 16 vCPUs (AMD EPYC), summing to 48 min.", "PBEsol+U single point, 2 runs (22 atoms, spin-polarised): 17 s (54 k-points) and 33 s (160 k-points) on 4 vCPUs (AMD EPYC).", "PBEsol+U relaxation (22 atoms, 54 k-points, spin-polarised, 6 steps): 7 s on 16 vCPUs (AMD EPYC).", "PBEsol+U single point with band energies, 3 runs (22 atoms, 160 k-points, spin-polarised): from 13 s (bands at 24 k-points) to 17 s (bands at 35 k-points) on 16 vCPUs (AMD EPYC), summing to 46 s.", "PBEsol+U DFPT permittivity and Born charges with their ground state (22 atoms, 54 k-points, 96-point k-mesh for the field's response in a reduced basis, spin-polarised): 3.3 min on 16 vCPUs (AMD EPYC).", "phono3py and FourPhonon, phonon Boltzmann transport with three-phonon scattering and randomly sampled four-phonon processes, after a fit of force constants to given forces (22 atoms, 375 three-phonon q-points): 5.3 min on 16 vCPUs (Intel Xeon).", "Together these used 15 vCPU-hours."]}}